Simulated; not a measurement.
{"formula": "Rb4KZn3F12", "space_group": "Im-3m", "property": "magnetic ground state among collinear orders", "method": {"name": "r²SCAN", "program": "dft", "known_error": "On oxides and halides that come out as metals without a U in our tests, it told rightly whether a magnet has a net moment or is an antiferromagnet in 25 of 44, and gave moments to 32 of 38 that have no magnetic order. Its competing phases and elements may have used any of our builds. Put on one zero, their energies agreed within 0.13 meV per atom in nine of ten, but about one magnetic run in fifty ended in another state."}, "notes": ["The moments are spins alone, and a site's is that within a sphere whose radius is about 0.4 of its atom's shortest bond.", "A label such as F1 counts that element's sites, in the structure's order.", "Without a U, r²SCAN can turn an insulating oxide or halide with moments into a metal.", "r²SCAN can give a metal moments that are too large, or that the real one lacks, and can choose the wrong order."], "caution": "Some of these results are doubtful; see the notes after them.", "structure": {"cell": {"a": 8.512}, "sites": [["Rb", "8c", 0.25, 0.25, 0.25], ["K", "2a", 0, 0, 0], ["Zn", "6b", 0, 0.5, 0.5], ["F", "12d", 0.25, 0, 0.5], ["F", "12e", 0.283, 0, 0]], "relaxed_in": "r²SCAN", "starting_structure": "a calculated one from the Alexandria database"}, "values": {"magnetic_order": "ferromagnetic", "kind_of_order_is_decided_in_this_method": false, "net_moment_μB_per_formula_unit": 1.0, "magnetisation_T": 0.038, "site_moments_μB": {"Zn": 0.12, "F1": 0.05, "F2": 0.06}, "spin_polarisation_at_fermi_level_percent": -100, "whole_band_gap_of_the_insulating_spin_eV": 6.07, "list_of_orders": [{"order": "parallel spins", "energy_meV_per_magnetic_atom": 0}, {"order": "no moments", "energy_meV_per_magnetic_atom": 23}]}, "ground_state": {"method": "r²SCAN", "program": "dft", "energy_above_hull_meV_per_atom": 4}, "notes_on_the_results": {"notes": ["A rougher run with slight opposed spins ended close enough in energy to parallel spins that those may not be the lowest, so the kind of order isn't decided.", "By their coarse meshes of k-points, the list's energies can be several meV off.", "The polarisation is averaged over about 0.1 eV, and is negative since it favours the minority spin.", "The pairs that F bridges at over 140° are Zn–F–Zn at 4.26 Å (180°).", "This is the lowest state found from five collinear starts. The list's distances and energies, per Zn, are from rougher runs with fewer k-points, on the structure relaxed from parallel spins. With the full k-points, and relaxed only where that promised a gain, the best other state lies 22 meV per Zn higher. One rougher run, whose opposed spins are slight within the atomic spheres, ended 7.9 meV per Zn above parallel spins, and isn't counted among the other states. So parallel spins may lead by less or not at all.", "The ground state's Fermi level lies about 0.2 eV below a gap of about 5.7 eV, with 1 hole between them for every 20 atoms. A functional without exact exchange, or a high symmetry, can spread out a carrier that the real crystal traps. It is a half-metal, with its gap in the majority spin."]}}